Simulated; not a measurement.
{"formula": "TiVRu", "space_group": "P3m1", "property": "magnetic ground state among collinear orders", "method": {"name": "r²SCAN", "program": "dft", "known_error": "On metals of V to Ni other than oxides and halides in our tests, it told rightly whether a magnet has a net moment or is an antiferromagnet in 82 of 96, made strong magnets' net moments 14% too large on average, and gave moments to 13 of 22 that have no magnetic order. Its competing phases and elements may have used any of our builds. Put on one zero, their energies agreed within 0.13 meV per atom in nine of ten, but about one magnetic run in fifty ended in another state."}, "notes": ["The moments are spins alone, and a site's is that within a sphere whose radius is about 0.4 of its atom's shortest bond.", "A label such as Ti2 counts that element's sites, in the structure's order.", "Plain r²SCAN's moments in the antiferromagnetic metals that we tested were about right where the measured ones are large, but 1 to 2 μB too high where those are about 2 μB or less. Plain r²SCAN also gives moments, small or large, to many metals that have no magnetic order."], "caution": "Some of these results are doubtful; see the notes after them.", "values": {"magnetic_order": "antiferromagnetic", "kind_of_order_is_decided_in_this_method": true, "net_moment_μB_per_formula_unit": 0.0, "site_moments_μB": {"Ti2": [0.03, -0.03], "V1": [1.45, -1.45], "V2": [0.54, -0.54], "Ru1": [0.16, -0.16]}, "list_of_orders": [{"order": "the ground state's order (spins opposed in all of the V1–V2 pairs at 2.63 Å, none of the V1–V1 pairs at 4.30 Å, all of the V1–V2 pairs at 5.04 Å and none at 5.11 Å)", "energy_meV_per_magnetic_atom": -16.7}, {"order": "parallel spins on V1 with V2 opposed", "energy_meV_per_magnetic_atom": 0}, {"order": "spins opposed in 2/3 of the V1–V2 pairs at 2.63 Å, 2/3 of the V1–V1 pairs at 4.30 Å, 1/3 of the V1–V2 pairs at 5.04 Å and 1/3 at 5.11 Å (0.2 to 1.3 μB on V)", "energy_meV_per_magnetic_atom": 13.8}]}, "structure": {"cell": {"a": 4.298, "c": 5.329}, "sites": [["Ti", "1a", 0, 0, 0], ["Ti", "1b", "1/3", "2/3", 0.3345], ["V", "1a", 0, 0, 0.51], ["V", "1c", "2/3", "1/3", 0.6725], ["Ru", "1b", "1/3", "2/3", 0.8283], ["Ru", "1c", "2/3", "1/3", 0.1726]], "relaxed_in": "r²SCAN", "starting_structure": "a calculated one from the Alexandria database"}, "ground_state": {"method": "r²SCAN", "program": "dft", "energy_above_hull_meV_per_atom": 64}, "notes_on_the_results": {"notes": ["By their coarse meshes of k-points, the list's energies can be several meV off.", "Spins are opposed in all of the V1–V2 pairs at 2.63 Å.", "This is the lowest state found from eight collinear starts. The list's distances and energies, per V, are from rougher runs with fewer k-points, on the structure relaxed from parallel spins. With the two compared states relaxed and with the full k-points, this state lies 17.8 meV per V below the state whose large V spins are parallel. The list leaves out further states, from +14.4 up."]}}